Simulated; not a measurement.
{"formula": "Mg5CdS6", "space_group": "C2/m", "property": "orbital make-up of the electronic states", "method": {"name": "r²SCAN, with Löwdin's projections of the states", "program": "our DFT code", "known_error": "In our tests on 61 crystals, our DFT code and VASP agreed within 0.05 eV on a centre and 1 point on a share nine times in ten, but another choice of orbitals often changes a share by 10 to 60% of itself, and typically moves a centre by 0.1 eV, or by 0.3 for an early metal's d and 0.7 for a metal's p."}, "notes": ["Our DFT code projects the states on free atoms' orbitals, made orthogonal by Löwdin's method, and our own script averages over energy, so counts and shares are approximate.", "A shell's centre is the mean energy of the middle 80% of its filled states, over all its element's atoms, and its marks are the means around their 10% and 90% points. Its count includes its share of the bonds, so a formally empty shell has one too.", "In our tests against measurement (in arXiv:1505.05245 and arXiv:2007.11150), r²SCAN put the d states of Zn and Cd 1.6 to 3.2 eV too high.", "Energies are from the valence-band top, and states are counted down to −17 eV. A shell may have gaps between its marks, so its centre is a mean and needn't be a level. Weight in a distant band can pull a mark far out, and the centre too.", "The shares of the highest filled and the lowest empty state are means over any states that are degenerate with them. Those within 0.3 eV can differ, since a flatter band nearby can outweigh that state.", "The remaining notes are on the crystal's structure and ground state.", "The gap in r²SCAN is typically 20 to 30% too narrow, by our tests."], "caution": "Some of these results are doubtful; see the notes after them.", "structure": {"cell": {"a": 6.436, "b": 11.143, "c": 6.434, "beta": 109.52}, "sites": [["Mg", "2a", 0, 0, 0], ["Mg", "4g", 0, 0.3349, 0], ["Mg", "4h", 0, 0.1674, 0.5], ["Cd", "2d", 0, 0.5, 0.5], ["S", "4i", 0.244, 0, 0.7561], ["S", "8j", 0.2448, 0.1704, 0.2466]], "relaxed_in": "r²SCAN", "starting_structure": "a calculated one from the Alexandria database"}, "values": {"filled_shells": {"Cd 4d": {"electrons_per_atom": 10.0, "centre_eV": -7.74, "lower_mark_eV": -7.8, "upper_mark_eV": -7.5}, "S 3p": {"electrons_per_atom": 5.4, "centre_eV": -2.18, "lower_mark_eV": -4.2, "upper_mark_eV": -0.6}}, "shares_within_0.3_eV_of_the_valence_band_top_percent": {"S 3p": 96, "Cd 4d": 2, "the rest": 2}, "shares_within_0.3_eV_of_the_conduction_band_bottom_percent": {"S 3p": 7, "the rest": 93}, "shares_of_the_highest_filled_state_percent": {"S 3p": 96, "Cd 4d": 3, "the rest": 1}, "shares_of_the_lowest_empty_state_percent": {"S 3p": 4, "the rest": 96}}, "ground_state": {"method": "r²SCAN", "program": "our DFT code", "energy_above_hull_meV_per_atom": 26, "magnetic_order": "none"}, "notes_on_the_results": {"notes": ["The rest of the states lies in shells that aren't named, such as most elements' outer s, or in no orbital, as between the atoms. At the conduction-band bottom it is so large that the named shells are a poor description. Most metals' empty p shells aren't projected on, so their neighbours' counts and shares take in part of that weight."]}, "run_times": {"this_property": ["Our DFT code, r²SCAN single point with density of states (12 atoms, 100 k-points, 1,089-point k-mesh for the density of states): 14 s on 16 vCPUs (AMD EPYC)."]}}